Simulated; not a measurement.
{"formula": "Hf4TiCu", "space_group": "P4/mmm", "property": "plasma frequency and Fermi velocity", "method": {"name": "r²SCAN", "program": "The DFT code and BoltzTraP2 26.3.1", "known_error": "In our tests on 28 metals, its plasma frequencies missed the measured ones by 13% in the median and were mostly too high, most of all in the magnets Fe and FeSn, at 1.7 and 2.6 times the measured."}, "notes": ["BoltzTraP2 interpolated the bands from 576 irreducible k-points. The sums over the Fermi surface are at 300 K, without spin–orbit coupling. The plasma frequency is Drude's, unscreened. All electrons are taken to have one mean free path λ, which isn't calculated. Correlations that make electrons heavier are left out.", "These are the figures of the magnetic order that is given, and can change much with that order.", "The remaining notes are on the crystal's structure and ground state.", "r²SCAN can give a metal moments that are too large, or that the real one lacks, and can choose the wrong order."], "values": {"plasma_frequency_eV": 2.67, "rms_fermi_velocity_1e5_m_per_s": 2.68, "resistivity_times_mean_free_path_1e-16_ohm_m2": 20.1, "lowest_plasma_frequency_eV": 2.6, "highest_plasma_frequency_eV": 2.82, "resistivity_times_mean_free_path_along_best_axis_1e-16_ohm_m2": 19.6, "resistivity_times_mean_free_path_along_worst_axis_1e-16_ohm_m2": 21.0}, "structure": {"cell": {"a": 3.162, "c": 11.885}, "sites": [["Hf", "2g", 0, 0, 0.3546], ["Hf", "2h", 0.5, 0.5, 0.1751], ["Ti", "1a", 0, 0, 0], ["Cu", "1d", 0.5, 0.5, 0.5]], "relaxed_in": "r²SCAN", "starting_structure": "a calculated one from the Alexandria database"}, "ground_state": {"method": "r²SCAN", "program": "dft", "energy_above_hull_meV_per_atom": 62, "magnetic_order": "antiferromagnetic"}, "notes_on_the_results": {"notes": ["The plasma frequency is 2.60 eV in the ab plane and 2.82 along c, with a root mean square of 2.67. On their own k-mesh, these sums have 0.75 states per eV and atom at the Fermi level.", "The resistivity times λ is 19.6 × 10⁻¹⁶ Ω m² in the ab plane and 21.0 along c, with a harmonic mean of 20.1."]}, "run_times": {"this_property": ["r²SCAN single point with band energies, 8 runs (12 atoms, 384 k-points, spin-polarised): from 26 s (bands at 45 k-points) to 2.0 min (bands at 320 k-points) on 16 vCPUs (AMD EPYC), summing to 8.7 min.", "BoltzTraP2, band interpolation and Boltzmann transport, 4 runs (12 atoms): from 5 s (30 bands, 45 irreducible k-points) to 11 s (32 bands, 576 irreducible k-points) on 4 vCPUs (Intel Xeon), summing to 31 s.", "Together these used 2.4 vCPU-hours."]}}